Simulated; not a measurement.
{"formula": "ZrS2", "space_group": "R-3m", "property": "point defect", "of": {"defect": "interstitial Zr"}, "method": {"name": "HSE06 supercell at one k-point, with the atoms held where r²SCAN+rVV10 left them after a search in PBEsol, and corrected for its size", "program": "VASP 6.6.1, with our DFT code for the band gap and the permittivities, and pydefect 0.10.1 for the correction"}, "notes": ["Charges from +4 to −2 were calculated, in a supercell of 48 atoms whose images lie 9.7 Å apart. There, at one mean-value k-point, away from Γ, VASP relaxed 23 defect structures with PBEsol, and then, with r²SCAN+rVV10, the best at each charge that the defect held. A relaxation stops, often at its first step in the second functional, once it is predicted to gain under 4 meV more in the first or 8 meV in the second, and that gain is counted. One that runs out of steps may have up to 50 meV left. The size correction (after Kumagai and Oba) uses a static permittivity of 6 to 43 by axis.", "Where Zr has a partly filled d or f shell, its levels are less sure, since its structures and spins come from semilocal functionals, and a hybrid too can misplace such a shell.", "Only its likeliest places were calculated, so a lower one may have been missed. Only the nearest neighbours are listed, so longer bonds may be left out.", "The remaining notes are on the crystal's structure and ground state.", "The gap in r²SCAN+rVV10 is typically 20 to 30% too narrow, by our tests."], "caution": "Some of these results are doubtful; see the notes after them.", "values": {"host_band_gap_eV": 1.63, "stable_charges": null, "transition_levels": [{"charges": "+4/+3", "above_valence_band_eV": null, "below_conduction_band_eV": null}, {"charges": "+3/+2", "above_valence_band_eV": null, "below_conduction_band_eV": null}, {"charges": "+2/+1", "above_valence_band_eV": null, "below_conduction_band_eV": null}, {"charges": "+1/0", "above_valence_band_eV": null, "below_conduction_band_eV": null}]}, "structure": {"cell": {"a": 3.676, "c": 35.553}, "sites": [["Zr", "6c", 0, 0, 0.0824], ["S", "6c", 0, 0, 0.2104], ["S", "6c", 0, 0, 0.3752]], "relaxed_in": "r²SCAN+rVV10", "starting_structure": "a calculated one from the Alexandria database"}, "ground_state": {"method": "r²SCAN+rVV10", "program": "our DFT code", "energy_above_hull_meV_per_atom": 0, "magnetic_order": "none"}, "notes_on_the_results": {"notes": ["VASP then ran HSE06 on two of the defect's structures and on the perfect cell, with the atoms held. Those are the states that were stable in r²SCAN or might become so, with any other spin that lay lowest in PBEsol but that neither of the two could hold, and the hybrid hasn't tested any other charge. The valence-band top is the perfect cell's highest level, moved by r²SCAN's step from its k-point to the true top, and the gap of 1.6 eV is HSE06's by our DFT code.", "As the Fermi level rises through the gap, the defect's charge seems to go from +4 to +3, then +2, then +1, then 0. (+4/+3) isn't settled: at a charge of +3, no state was found that holds its electron, but with a calculated band mass of 0.6 free-electron masses that would be bound too tightly for a hydrogen-like model. (+3/+2) isn't settled: at a charge of +3, no state was found that holds its electron, but with a calculated band mass of 0.6 free-electron masses that would be bound too tightly for a hydrogen-like model. (+2/+1) isn't settled: at a charge of +2, a further electron may well be held like the one before it, but this method can't show by how much. (+1/0) isn't settled: at a charge of +1, a further electron may well be held like the one before it, but this method can't show by how much. It isn't known whether the defect can turn negative.", "Counting from the valence-band top, the study from r²SCAN+rVV10's energies, in the same gap, has (+4/+3) not settled; (+3/+2) not settled; (+2/+1) not settled; (+1/0) not settled. Not all of that study's levels are settled.", "At a charge of +4, it has 6 S at 2.55 to 2.57 Å.", "These further numbers aren't settled. By HSE06's own states, at +4 and +3, (+4/+3) lies 0.60 eV inside the conduction band. The energy of so spread an electron depends on the cell. At its one k-point, the perfect crystal's lowest empty level lies 0.23 eV above the conduction-band bottom, and the electron gains up to 0.12 eV by exchange with itself."], "on_the_method": {"known_error": "This sort of defect wasn't checked systematically, but donors' levels deeper than 0.1 eV were 0.3 eV from measured ones on average, and anion vacancies' 0.5 eV."}}, "run_times": {"this_property": ["Our DFT code, r²SCAN single point, 2 runs (6 atoms): 6 s (100 k-points) and 7 s (338 k-points) on 4 vCPUs (AMD EPYC).", "Our DFT code, r²SCAN single point with band energies, 3 runs (6 atoms, 100 k-points): from 5 s (bands at 8 k-points) to 9 s (bands at 61 k-points) on 4 vCPUs (AMD EPYC), summing to 20 s.", "Our DFT code, HSE06 single point with band energies, 2 runs (6 atoms, 121 k-points): 61 s (bands at 1 k-point) and 64 s (bands at 2 k-points) on 16 vCPUs (Intel Xeon).", "Our DFT code, r²SCAN single point with band energies (6 atoms, 128 k-points, bands at 4 k-points): 9 s on 4 vCPUs (Intel Xeon).", "Our DFT code, r²SCAN DFPT Γ-point phonons, permittivity and Born charges with their ground state (6 atoms, 121 k-points, 392-point k-mesh for the density and further k-points of its own for the field's response): 33 s on 16 vCPUs (Intel Xeon).", "pydefect, finite-size charge corrections, 26 runs: 2 to 3 s each on 4 vCPUs (Intel Xeon), summing to 57 s.", "Its runs, timed or not, include those on the perfect crystal, and the semilocal search for the defect's structures."]}}